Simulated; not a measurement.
{"formula": "CsPb2CrBr8", "space_group": "P-1", "property": "Bader charges", "method": {"name": "r²SCAN+U+rVV10 (U = 1 eV on Cr), with Bader's analysis of the density", "program": "our DFT code", "known_error": "In our tests on over 100 crystals, our DFT code's and VASP's mean charges of an element differed by 0.01 e in the median, and by about 0.3 e at most, in perchlorates, where our DFT code's match a calculation with all the electrons."}, "notes": ["A Bader charge is not an oxidation state: in a salt it's usually smaller, and in an alloy it also counts how the atoms share the space.", "Our own script averages the atoms' charges, and gives any maximum of the density on a bond between two like atoms of a non-metal or metalloid to those atoms.", "The values leave out spin–orbit coupling.", "The remaining notes are on the crystal's structure and ground state.", "In our tests on five chlorides and bromides, the gap in r²SCAN with a U was up to 1.5 eV too narrow.", "r²SCAN+U+rVV10 can choose the wrong magnetic order, or give one to a crystal that really has none."], "structure": {"cell": {"a": 7.05, "b": 7.022, "c": 8.413, "alpha": 71.96, "beta": 91.63, "gamma": 91.91}, "sites": [["Cs", "1a", 0, 0, 0], ["Pb", "2i", 0.4589, 0.4838, 0.2641], ["Cr", "1g", 0, 0.5, 0.5], ["Br", "2i", 0.0306, 0.4443, 0.2186], ["Br", "2i", 0.2524, 0.7734, 0.4222], ["Br", "2i", 0.2458, 0.2401, 0.6167], ["Br", "2i", 0.4811, 0.7849, 0.9377]], "relaxed_in": "r²SCAN+U+rVV10 (U = 1 eV on Cr)", "starting_structure": "a calculated one from the Alexandria database"}, "values": {"mean_charges_e": {"Cs": 0.87, "Pb": 1.21, "Cr": 1.49, "Br": -0.6}, "mean_basin_volumes_Å3": {"Cs": 38.7, "Pb": 25.3, "Cr": 10.1, "Br": 36.8}}, "ground_state": {"method": "r²SCAN+U+rVV10", "program": "our DFT code", "energy_above_hull_meV_per_atom": 22, "magnetic_order": "antiferromagnetic"}, "run_times": {"this_property": ["Our DFT code, r²SCAN+U+rVV10 single point with Bader charges (24 atoms, 60 k-points, spin-polarised): 1.7 min on 16 vCPUs (Intel Xeon)."]}}